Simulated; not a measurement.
{"material": "monolayer α-In₂Se₃ (tetrahedral In down) on Pb(110)", "family": "contacts to monolayer semiconductors", "design": {"channel": "tetra-down-In2Se3", "contact": "Pb", "face": "(110)"}, "system": "monolayer α-In₂Se₃ (tetrahedral In down) on Pb(110)", "channel": "α-In₂Se₃ (tetrahedral In down)", "contact": "Pb", "contact_structure": "fcc", "contact_face": "(110)", "method": "One unstrained sheet on a slab of the contact, relaxed in r²SCAN+rVV10 by our DFT code, with 0.1 eV of Gaussian smearing, from a structure that the learned potential PET-MAD had chosen and relaxed. The free sheet's HSE06 band edges, with spin–orbit shifts from r²SCAN in VASP, are placed by the electrostatic potential at the sheet's innermost atoms. The values are the cells' weighted mean.", "check_against_measurements": {"summary": "Against published spectra of 18 monolayers on clean conductors (such as those of Bruix et al.), hole barriers were 0.20 eV off (root mean square, and 0.64 at worst), and the change from one channel to another 0.13 eV off, while three monolayer transistors' electron barriers (Xing et al. and Liu et al.) were 0.16 to 0.63 eV under the calculated ones. The change from one contact to another is much less sure: in those spectra it was 0.23 eV off, no better than predicting no change (0.20), and in devices, mostly of thicker flakes that were calculated as one sheet, it was 0.34 eV off against 0.42, a gain that rests on one laboratory's series, with only 5 of 14 large calculated changes measured at half their size or more. One more measured contact gave no result, as its relaxation didn't settle. A later comparison, with one spectrum each of MoSSe, WSSe, PtTe₂, phosphorene, arsenene and PbI₂ (such as that of Sakano et al.), was worse: their hole barriers were 0.38 eV off (0.73 for phosphorene), and a change of channel 0.41 eV, against 0.73 for predicting none. Beyond those, only the dichalcogenides of Mo and W, PtSe₂, InSe and GaSe were compared. The other properties, the metallic compounds and most of the other contacts weren't.", "properties": {"electron barrier": {"bar": "missed, with an error of 0.23 eV in a change of contact in spectra, against 0.20 for predicting no change, though it met the bar in devices and, over all the spectra, for a change of channel", "least_change_taken_as_resolved": "0.45 eV"}, "hole barrier": {"bar": "missed, with an error of 0.23 eV in a change of contact in spectra, against 0.20 for predicting no change, though it met the bar in devices and, over all the spectra, for a change of channel", "least_change_taken_as_resolved": "0.45 eV"}}, "failed": {"a barrier's change between two contacts, against spectra": "an error in a change of 0.23 eV, against a bar of 0.40 and 0.20 for predicting no change, though it beat that against devices"}}, "limits": "This is an ideal, clean and static contact to an undoped sheet, unlike a metal that is evaporated straight onto one. The free sheet's edges are moved rigidly, which leaves out the contact's screening of the gap and the mixing of their states. Barriers read from transistors can be far lower. Only pure Fe, Co and Ni have spin, and no charge density wave is looked for, though a contact's free top layer can relax into one. The sheet can shift one thin slab's work function by up to about 0.3 eV.", "notes": ["its edges are moved with the potential at its middle, so once carriers enter a band that lies on one side, the barriers can be off by about 0.3 eV"], "definitions": "The electron barrier is the sheet's conduction edge less the Fermi level, and the hole barrier the Fermi level less its valence edge. The spacing is between the two facing planes of atoms. The work of separation parts the two without letting either relax.", "free_sheet": {"structure": "α", "lattice_A": [4.028, 4.028], "ionisation_energy_eV": 5.498, "electron_affinity_eV": 3.96}, "values": {"electron_barrier_eV": 0.17, "hole_barrier_eV": 1.367, "work_function_of_slab_underside_eV": 3.774, "vacuum_level_change_on_adding_sheet_eV": 1.731, "rigid_work_of_separation_J_per_m2": 0.337, "spacing_between_outer_planes_A": 3.03}, "cells": [{"contact_thickness": "5 planes", "contact_strains": [0.0163, -0.0042], "area_A2": 70.25, "weight": 0.5, "values": {"electron_barrier_eV": 0.14, "hole_barrier_eV": 1.397, "work_function_of_slab_underside_eV": 3.756, "vacuum_level_change_on_adding_sheet_eV": 1.721, "rigid_work_of_separation_J_per_m2": 0.326, "spacing_between_outer_planes_A": 3.053}, "largest_force_eV_per_A": 0.028, "structure_from_learned_potential": {"cell_A": [[0.0, 6.976, 0.0], [-10.07, -3.488, 0.0], [0.0, 0.0, 30.297]], "symbols": ["Se", "In", "Se", "In", "Se", "Se", "In", "Se", "In", "Se", "Se", "In", "Se", "In", "Se", "Se", "In", "Se", "In", "Se", "Se", "In", "Se", "In", "Se", "Pb", "Pb", "Pb", "Pb", "Pb", "Pb", "Pb", "Pb", "Pb", "Pb", "Pb", "Pb", "Pb", "Pb", "Pb", "Pb", "Pb", "Pb", "Pb", "Pb"], "positions_A": [[-8.415, 5.866, 16.485], [-8.389, 8.174, 17.788], [-8.4, 8.192, 20.287], [-6.396, 7.026, 21.989], [-8.405, 5.861, 23.29], [-4.379, 5.858, 16.542], [-4.362, 8.204, 17.78], [-4.372, 8.202, 20.28], [-2.363, 7.031, 21.989], [-4.378, 5.866, 23.281], [-6.391, 9.352, 16.502], [-6.425, 11.672, 17.784], [-6.392, 11.683, 20.284], [-4.373, 10.511, 21.996], [-6.389, 9.35, 23.287], [-0.356, 5.856, 16.549], [-0.37, 8.208, 17.776], [-0.348, 8.204, 20.277], [1.67, 7.028, 21.988], [-0.347, 5.866, 23.28], [-2.366, 9.356, 16.462], [-2.374, 11.643, 17.797], [-2.361, 11.676, 20.296], [-0.351, 10.51, 21.998], [-2.362, 9.348, 23.297], [0.009, -0.05, 13.476], [-5.048, -0.06, 13.491], [-0.01, 3.404, 13.53], [-5.032, 3.409, 13.519], [-7.572, 1.732, 11.968], [-2.517, 5.22, 12.005], [-7.539, -1.753, 11.946], [-2.525, 1.732, 11.924], [-5.035, 0.0, 10.232], [0.0, 3.488, 10.232], [-5.035, 3.488, 10.232], [0.0, 0.0, 10.232], [-2.517, 5.232, 8.467], [-7.552, -1.744, 8.467], [-2.517, 1.744, 8.467], [-7.552, 1.744, 8.467], [0.0, 3.488, 7.0], [-5.035, 3.488, 7.0], [0.0, 0.0, 7.0], [-5.035, 0.0, 7.0]]}, "structure_after_dft": {"cell_A": [[0.0, 6.976, 0.0], [-10.07, -3.488, 0.0], [0.0, 0.0, 30.297]], "symbols": ["Se", "In", "Se", "In", "Se", "Se", "In", "Se", "In", "Se", "Se", "In", "Se", "In", "Se", "Se", "In", "Se", "In", "Se", "Se", "In", "Se", "In", "Se", "Pb", "Pb", "Pb", "Pb", "Pb", "Pb", "Pb", "Pb", "Pb", "Pb", "Pb", "Pb", "Pb", "Pb", "Pb", "Pb", "Pb", "Pb", "Pb", "Pb"], "positions_A": [[-8.41, 5.762, 16.515], [-8.392, 8.069, 17.806], [-8.406, 8.166, 20.314], [-6.398, 7.024, 21.994], [-8.408, 5.856, 23.31], [-4.38, 5.756, 16.574], [-4.369, 8.103, 17.792], [-4.379, 8.176, 20.302], [-2.366, 7.029, 21.986], [-4.379, 5.862, 23.3], [-6.398, 9.25, 16.532], [-6.416, 11.569, 17.802], [-6.394, 11.657, 20.311], [-4.375, 10.509, 22.0], [-6.392, 9.346, 23.308], [-0.357, 5.754, 16.587], [-0.364, 8.109, 17.789], [-0.352, 8.178, 20.299], [1.668, 7.026, 21.991], [-0.351, 5.864, 23.298], [-2.369, 9.252, 16.491], [-2.374, 11.541, 17.812], [-2.366, 11.65, 20.319], [-0.353, 10.508, 22.0], [-2.364, 9.342, 23.314], [0.001, 0.04, 13.476], [-5.041, 0.05, 13.474], [-0.001, 3.498, 13.503], [-5.034, 3.512, 13.493], [-7.568, 1.775, 11.981], [-2.513, 5.26, 12.001], [-7.541, -1.712, 11.968], [-2.518, 1.779, 11.949], [-5.035, 0.0, 10.197], [0.0, 3.488, 10.197], [-5.035, 3.488, 10.197], [0.0, 0.0, 10.197], [-2.517, 5.232, 8.441], [-7.552, -1.744, 8.441], [-2.517, 1.744, 8.441], [-7.552, 1.744, 8.441], [0.0, 3.488, 6.963], [-5.035, 3.488, 6.963], [0.0, 0.0, 6.963], [-5.035, 0.0, 6.963]]}}, {"contact_thickness": "6 planes", "contact_strains": [0.0163, -0.0042], "area_A2": 70.25, "weight": 0.5, "values": {"electron_barrier_eV": 0.2, "hole_barrier_eV": 1.338, "work_function_of_slab_underside_eV": 3.793, "vacuum_level_change_on_adding_sheet_eV": 1.741, "rigid_work_of_separation_J_per_m2": 0.348, "spacing_between_outer_planes_A": 3.007}, "largest_force_eV_per_A": 0.024, "structure_from_learned_potential": {"cell_A": [[0.0, 6.976, 0.0], [-10.07, -3.488, 0.0], [0.0, 0.0, 32.15]], "symbols": ["Se", "In", "Se", "In", "Se", "Se", "In", "Se", "In", "Se", "Se", "In", "Se", "In", "Se", "Se", "In", "Se", "In", "Se", "Se", "In", "Se", "In", "Se", "Pb", "Pb", "Pb", "Pb", "Pb", "Pb", "Pb", "Pb", "Pb", "Pb", "Pb", "Pb", "Pb", "Pb", "Pb", "Pb", "Pb", "Pb", "Pb", "Pb", "Pb", "Pb", "Pb", "Pb"], "positions_A": [[-11.882, 2.092, 18.355], [-11.901, 4.4, 19.647], [-11.863, 4.467, 22.147], [-9.843, 3.315, 23.854], [-11.855, 2.148, 25.149], [-7.854, 2.09, 18.347], [-7.852, 4.392, 19.648], [-7.831, 4.465, 22.148], [-5.818, 3.314, 23.859], [-7.832, 2.146, 25.15], [-9.869, 5.572, 18.395], [-9.867, 7.914, 19.637], [-9.846, 7.969, 22.137], [-7.829, 6.806, 23.838], [-9.843, 5.644, 25.138], [-3.832, 2.09, 18.377], [-3.81, 4.413, 19.648], [-3.804, 4.473, 22.147], [-1.79, 3.317, 23.843], [-3.801, 2.152, 25.149], [-5.838, 5.576, 18.39], [-5.861, 7.908, 19.646], [-5.818, 7.966, 22.145], [-3.799, 6.803, 23.857], [-5.818, 5.642, 25.145], [0.008, -0.045, 15.349], [-5.035, -0.025, 15.302], [-0.009, 3.491, 15.283], [-5.044, 3.453, 15.322], [-7.538, 1.746, 13.86], [-2.552, 5.234, 13.867], [-7.579, -1.749, 13.919], [-2.484, 1.737, 13.913], [-5.035, 0.0, 11.895], [0.0, 3.488, 11.895], [-5.035, 3.488, 11.895], [0.0, 0.0, 11.895], [-2.517, 5.232, 10.389], [-7.552, -1.744, 10.389], [-2.517, 1.744, 10.389], [-7.552, 1.744, 10.389], [0.0, 3.488, 8.404], [-5.035, 3.488, 8.404], [0.0, 0.0, 8.404], [-5.035, 0.0, 8.404], [-7.552, -1.744, 7.0], [-2.517, 1.744, 7.0], [-7.552, 1.744, 7.0], [-2.517, 5.232, 7.0]]}, "structure_after_dft": {"cell_A": [[0.0, 6.976, 0.0], [-10.07, -3.488, 0.0], [0.0, 0.0, 32.15]], "symbols": ["Se", "In", "Se", "In", "Se", "Se", "In", "Se", "In", "Se", "Se", "In", "Se", "In", "Se", "Se", "In", "Se", "In", "Se", "Se", "In", "Se", "In", "Se", "Pb", "Pb", "Pb", "Pb", "Pb", "Pb", "Pb", "Pb", "Pb", "Pb", "Pb", "Pb", "Pb", "Pb", "Pb", "Pb", "Pb", "Pb", "Pb", "Pb", "Pb", "Pb", "Pb", "Pb"], "positions_A": [[-11.875, 2.045, 18.261], [-11.891, 4.347, 19.56], [-11.87, 4.441, 22.068], [-9.853, 3.295, 23.752], [-11.866, 2.129, 25.064], [-7.847, 2.044, 18.248], [-7.838, 4.338, 19.56], [-7.84, 4.439, 22.067], [-5.83, 3.296, 23.753], [-7.841, 2.128, 25.064], [-9.86, 5.525, 18.337], [-9.857, 7.878, 19.543], [-9.856, 7.944, 22.052], [-7.838, 6.79, 23.737], [-9.853, 5.626, 25.049], [-3.818, 2.043, 18.293], [-3.798, 4.368, 19.556], [-3.813, 4.448, 22.065], [-1.803, 3.301, 23.743], [-3.813, 2.133, 25.06], [-5.832, 5.53, 18.315], [-5.849, 7.869, 19.549], [-5.826, 7.94, 22.059], [-3.808, 6.785, 23.752], [-5.828, 5.624, 25.055], [0.009, 0.029, 15.299], [-5.009, 0.11, 15.278], [0.016, 3.622, 15.274], [-5.037, 3.564, 15.282], [-7.516, 1.809, 13.95], [-2.565, 5.292, 13.969], [-7.572, -1.674, 14.021], [-2.442, 1.813, 14.01], [-5.035, 0.0, 11.923], [0.0, 3.488, 11.923], [-5.035, 3.488, 11.923], [0.0, 0.0, 11.923], [-2.517, 5.232, 10.547], [-7.552, -1.744, 10.547], [-2.517, 1.744, 10.547], [-7.552, 1.744, 10.547], [0.0, 3.488, 8.509], [-5.035, 3.488, 8.509], [0.0, 0.0, 8.509], [-5.035, 0.0, 8.509], [-7.552, -1.744, 7.225], [-2.517, 1.744, 7.225], [-7.552, 1.744, 7.225], [-2.517, 5.232, 7.225]]}}], "notes_on_the_results": {"notes": ["the sheet is polar, so its ionisation energy and affinity are those of the side that faces the contact; on the free sheet's far side the vacuum level differs from that side's by +1.36 eV, in r²SCAN", "in the slab's own method the sheet's conduction edge lies at +0.00 eV from the Fermi level, so with 0.1 eV of smearing electrons enter that band and hold the Fermi level there; the electron barrier uses HSE06's edge with its spin–orbit shift, which lies at +0.17 eV from that one"]}, "run_times": ["starting structure from the learned potential PET-MAD, 2 runs (45 to 49 atoms): 26 to 30 s each on 16 vCPUs (AMD EPYC).", "r²SCAN+rVV10 relaxation in our DFT code, 2 runs (45 to 49 atoms): 298 to 358 s each on 16 vCPUs (AMD EPYC).", "r²SCAN+rVV10 single point in our DFT code, 2 runs (45 to 49 atoms): 101 to 152 s each on 16 vCPUs (AMD EPYC).", "r²SCAN+rVV10 single points on the whole and its two parts in our DFT code, 2 runs (45 to 49 atoms): 114 to 192 s each on 16 vCPUs (AMD EPYC)."]}